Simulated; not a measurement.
{"formula": "YFeC", "space_group": "Imma", "property": "altermagnetism and spin splitting", "method": {"name": "r²SCAN", "program": "dft", "known_error": "Its classing of a given order agreed with a second analysis for all 137 antiferromagnets in our tests, so it is as sure as the calculated order and structure."}, "notes": ["The remaining notes are on the crystal's structure and ground state.", "r²SCAN puts the magnetic metals Cr, Fe and Co too low in energy beside many of their compounds, so one that has been made can seem unstable, most of all where that element is among its competing phases.", "r²SCAN can give a metal moments that are too large, or that the real one lacks, and can choose the wrong order."], "caution": "The crystal's structure or ground state is in some doubt; see the notes after the results.", "values": {"is_altermagnet": false, "largest_spin_moment_within_a_sphere_μB": 1.98}, "structure": {"cell": {"a": 3.759, "b": 5.005, "c": 10.114}, "sites": [["Y", "4e", 0, 0.25, 0.1033], ["Fe", "4e", 0, 0.25, 0.6706], ["C", "4e", 0, 0.25, 0.8589]], "relaxed_in": "r²SCAN", "starting_structure": "a calculated one from the Alexandria database"}, "ground_state": {"method": "r²SCAN", "program": "dft", "energy_above_hull_meV_per_atom": 124, "magnetic_order": "antiferromagnetic"}, "notes_on_the_results": {"notes": ["In the calculated order, spins are opposed in all of the Fe–Fe pairs at 2.47 Å. The real crystal's pattern can be another.", "It isn't an altermagnet, since an inversion takes one spin's atoms to the other's, which makes the two spins' bands the same at every k-point. None of the orders that were searched is one.", "The remaining notes are on the crystal's structure and ground state.", "Another structure of this formula, one built by analogy with a form of YCoC, in space group P4_2/mmc, lies 92 meV per atom below the crystal."]}}